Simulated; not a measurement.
{"formula": "KCu2TiCl8", "space_group": "P-1", "property": "altermagnetism and spin splitting", "method": {"name": "r²SCAN+U+rVV10 (U = 3 eV on Cu and 1.4 eV on Ti)", "program": "dft", "known_error": "Its classing of a given order agreed with a second analysis for all 137 antiferromagnets in our tests, so it is as sure as the calculated order and structure."}, "notes": ["The remaining notes are on the crystal's structure and ground state.", "In our tests on five chlorides and bromides, the gap in r²SCAN with a U was up to 1.5 eV too narrow.", "r²SCAN+U+rVV10 can choose the wrong magnetic order, or give one to a crystal that really has none."], "structure": {"cell": {"a": 5.98, "b": 6.426, "c": 8.192, "alpha": 71.6, "beta": 80.41, "gamma": 82.85}, "sites": [["K", "1a", 0, 0, 0], ["Cu", "2i", 0.4801, 0.5196, 0.8139], ["Ti", "1g", 0, 0.5, 0.5], ["Cl", "2i", 0.0872, 0.5102, 0.7736], ["Cl", "2i", 0.1557, 0.8295, 0.3633], ["Cl", "2i", 0.3559, 0.3018, 0.4552], ["Cl", "2i", 0.5036, 0.7735, 0.9528]], "relaxed_in": "r²SCAN+U+rVV10 (U = 3 eV on Cu and 1.4 eV on Ti)", "starting_structure": "a calculated one from the Alexandria database"}, "values": {"is_altermagnet": false, "largest_spin_moment_within_a_sphere_μB": 0.32}, "ground_state": {"method": "r²SCAN+U+rVV10", "program": "dft", "energy_above_hull_meV_per_atom": 46, "magnetic_order": "antiferromagnetic"}, "notes_on_the_results": {"notes": ["In the calculated order, spins are parallel out to 5.19 Å, and opposed in all of the Cu–Cu pairs at 5.98 Å and in all at 6.03 Å. The real crystal's pattern can be another.", "It isn't an altermagnet, since a translation takes one spin's atoms to the other's, which makes the two spins' bands the same at every k-point. None of the orders that were searched is one."]}}